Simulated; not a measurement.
{"material": "amorphous Zn₅₈In₁₈W₁₃Zr₁₁ oxide", "family": "amorphous oxide semiconductors", "design": {"base": "Zn", "second": "W", "second_percent": 13, "third": "In", "third_percent": 18, "fourth": "Zr", "fourth_percent": 11}, "nominal_atomic_percent": {"In": 7.32, "O": 59.35, "W": 5.28, "Zn": 23.58, "Zr": 4.47}, "method": "One cell of this glass, which learned potentials quenched from the melt and DFT then relaxed. One cell's values scatter about the glass's. Springs kept the hot anions from pairing. So fast a quench leaves more disorder than a real glass has, and the composition may really crystallise or unmix. VASP then calculated the cells in r²SCAN+rVV10 at one k-point, without spin. A cell counts as relaxed if no force is over 0.15 eV/Å. A learned potential proposes how the ions follow a strain or a field, and directions in which it slides are pinned. That can leave one cell's modulus a fifth too high. The moduli are Voigt's averages, an upper bound. Neighbours are counted within 1.32 times the cation's usual distance to its three nearest anions, and their means are over the cations. The mean bond length averages each kind of bond's median. The formation energy is from the elements' crystals and molecules, whose runs had their own cutoff and k-meshes, with no correction. The electrons' responses are plain r²SCAN's. ε∞ is from our DFT code, by perturbation theory on a 3×3×3 mesh, with the cells as VASP had relaxed them. The ions' part of κ is VASP's, with Born charges from a finite field at one k-point. The spectrum is VASP's, of independent electrons on a 3×3×3 mesh, with the empty bands raised by HSE06's shift. Tauc's line is fitted where α is 30,000 to 200,000 per cm, and no gap is given where it ends well below the cells' lowest transitions. The index is at 633 nm, from our DFT code's ε∞, with that spectrum's dispersion.", "check_against_measurements": {"summary": "Against measurements on dense films and bulk glasses of oxides and oxynitrides, this method's mean error, and its root-mean-square error in a change, were: density 1% low and 5% (45 cases); Young's modulus 18% low and 21% (29 cases); index 1% high and 3% (34 cases); dielectric constant κ 3% low and 37% (76 cases); Tauc gap 13% low and 23% (31 cases, and 1 with no value). Over amorphous materials of all sorts, they were 1% high and 2% for 50 bond lengths, and 1% high and 13% for 53 coordination numbers. No formation energy or thermal conductivity was compared. Those cases had ε∞ from VASP's finite field at one k-point, so the index and κ with our DFT code's ε∞ haven't been compared with measurements.", "properties": {"density": {"bar": "met", "least_change_taken_as_resolved": "12%"}, "Young's modulus": {"bar": "missed, with an error in a change of 21% (23% among films), against a bar of 11% and 64% for predicting no change", "least_change_taken_as_resolved": "26%"}, "refractive index": {"bar": "missed, with an error in a change of 4.1% among films, against a bar of 3.5% and 19% for predicting no change", "least_change_taken_as_resolved": "7%"}, "dielectric constant κ": {"bar": "missed, with an error in a change of 37% (45% among films), against a bar of 15% and 90% for predicting no change", "least_change_taken_as_resolved": "57%"}, "mean bond length": {"bar": "missed, with an error in a change of 2.7% among films, against a bar of 2% and 22% for predicting no change", "least_change_taken_as_resolved": "4%"}, "mean coordination number": {"bar": "missed, with an error in a change of 13% (15% among films), against a bar of 10% and 69% for predicting no change", "least_change_taken_as_resolved": "17%"}}}, "atoms_in_the_cell": {"In": 6, "O": 58, "W": 6, "Zn": 23, "Zr": 4}, "density_g_per_cm3": 6.383, "youngs_modulus_gpa": 99.827, "mean_coordination": 5.051, "mean_bond_length_angstrom": 2.024, "formation_energy_ev_per_atom": -2.04, "static_dielectric_constant": 17.764, "refractive_index": 2.145, "bulk_modulus_gpa": 102.841, "shear_modulus_gpa": 37.298, "electronic_dielectric_constant": 4.391, "hse06_gap_between_levels_at_gamma_ev": 3.717, "failures": [], "structure_from_the_learned_potential": {"cubic_cell_side_angstrom": 10.555, "positions_angstrom": {"In": [[6.198, 5.003, 2.744], [9.085, 10.382, 3.248], [7.129, 1.556, 8.459], [10.051, 1.636, 7.277], [7.687, 8.871, 7.911], [0.523, 2.383, 3.97]], "O": [[0.484, 3.063, 8.499], [9.975, 5.373, 5.979], [8.435, 3.099, 7.609], [8.218, 8.442, 2.606], [0.877, 0.12, 7.396], [6.624, 10.155, 9.292], [9.754, 8.203, 7.644], [5.12, 4.365, 7.261], [2.892, 3.938, 9.384], [0.068, 10.418, 4.631], [3.7, 8.851, 10.418], [9.808, 2.76, 5.55], [7.284, 3.264, 2.172], [3.289, 0.641, 8.963], [4.544, 9.019, 3.797], [7.205, 0.264, 3.932], [4.987, 3.921, 1.301], [4.969, 1.8, 3.944], [2.037, 4.991, 5.937], [7.053, 3.141, 5.28], [2.232, 1.535, 3.347], [6.493, 6.836, 3.878], [6.839, 4.964, 9.684], [8.334, 2.312, 10.122], [9.488, 5.766, 9.076], [2.264, 6.508, 0.688], [0.975, 1.282, 0.231], [8.634, 7.998, 5.259], [6.132, 9.205, 6.165], [6.318, 7.306, 7.891], [3.738, 8.746, 7.47], [1.456, 6.704, 8.51], [8.23, 5.054, 4.242], [7.475, 5.317, 6.943], [6.012, 9.64, 1.369], [3.125, 2.528, 6.749], [10.179, 6.718, 3.379], [10.291, 4.145, 0.742], [8.377, 8.07, 9.785], [5.521, 2.039, 9.717], [3.116, 10.12, 5.468], [4.082, 0.954, 1.391], [1.797, 9.317, 2.211], [4.221, 7.005, 5.548], [8.379, 0.247, 7.177], [0.723, 8.921, 9.805], [2.332, 4.018, 1.54], [0.341, 4.411, 3.563], [7.984, 5.827, 1.895], [9.351, 10.192, 1.166], [2.065, 6.277, 3.468], [1.053, 7.616, 5.595], [9.511, 1.914, 2.708], [5.718, 1.503, 6.837], [4.66, 4.356, 4.111], [4.414, 6.146, 9.214], [4.589, 6.581, 1.971], [10.319, 7.013, 0.597]], "W": [[5.932, 5.632, 8.283], [4.421, 8.743, 5.791], [10.454, 7.339, 9.121], [0.905, 5.97, 4.958], [8.437, 4.197, 5.946], [8.366, 7.083, 3.792]], "Zn": [[9.628, 1.535, 0.758], [1.918, 4.023, 7.599], [6.931, 0.407, 5.794], [0.063, 9.22, 6.2], [2.18, 0.631, 1.557], [6.597, 3.082, 0.38], [3.905, 6.092, 3.898], [9.057, 4.012, 2.354], [1.354, 3.146, 10.422], [6.998, 2.104, 3.562], [5.15, 0.128, 2.966], [9.378, 3.849, 9.362], [2.781, 0.595, 7.031], [3.147, 8.045, 1.56], [8.268, 6.377, 0.156], [3.985, 2.5, 8.661], [3.773, 2.77, 2.556], [5.779, 8.097, 2.52], [0.211, 8.853, 1.163], [1.427, 0.07, 9.323], [7.715, 9.401, 0.462], [1.924, 10.112, 3.991], [3.103, 7.722, 8.978]], "Zr": [[0.82, 5.583, 1.801], [3.671, 5.111, 0.389], [4.806, 10.504, 10.302], [4.829, 2.929, 5.65]]}}, "structure_relaxed_by_dft": {"cubic_cell_side_angstrom": 10.608, "positions_angstrom": {"In": [[6.25, 5.015, 2.779], [9.13, 10.449, 3.254], [7.158, 1.565, 8.509], [10.093, 1.64, 7.328], [7.716, 8.909, 7.967], [0.523, 2.398, 3.996]], "O": [[0.469, 3.088, 8.533], [10.008, 5.379, 5.968], [8.473, 3.114, 7.641], [8.326, 8.488, 2.628], [0.886, 0.136, 7.428], [6.638, 10.203, 9.349], [9.798, 8.265, 7.693], [5.163, 4.354, 7.338], [2.903, 3.97, 9.43], [0.061, 10.45, 4.65], [3.716, 8.889, 10.453], [9.838, 2.751, 5.58], [7.328, 3.263, 2.185], [3.31, 0.648, 9.017], [4.584, 9.09, 3.841], [7.255, 0.285, 3.955], [5.026, 3.968, 1.322], [4.983, 1.83, 3.951], [2.013, 4.988, 5.975], [7.089, 3.163, 5.306], [2.224, 1.54, 3.351], [6.525, 6.901, 3.84], [6.928, 4.972, 9.725], [8.373, 2.327, 10.161], [9.582, 5.815, 9.138], [2.264, 6.518, 0.691], [0.982, 1.299, 0.213], [8.659, 8.022, 5.293], [6.178, 9.261, 6.21], [6.359, 7.327, 7.924], [3.779, 8.816, 7.5], [1.485, 6.825, 8.564], [8.222, 5.094, 4.274], [7.507, 5.321, 6.987], [6.034, 9.691, 1.395], [3.168, 2.532, 6.789], [10.226, 6.725, 3.417], [10.345, 4.174, 0.743], [8.415, 8.116, 9.845], [5.553, 2.048, 9.773], [3.127, 10.159, 5.499], [4.087, 0.955, 1.39], [1.793, 9.373, 2.221], [4.256, 7.054, 5.567], [8.414, 0.25, 7.248], [0.673, 9.003, 9.885], [2.345, 4.028, 1.535], [0.326, 4.42, 3.566], [8.033, 5.837, 1.908], [9.375, 10.27, 1.163], [2.072, 6.266, 3.483], [1.039, 7.624, 5.623], [9.594, 1.916, 2.705], [5.77, 1.516, 6.857], [4.722, 4.408, 4.173], [4.481, 6.154, 9.295], [4.564, 6.621, 1.984], [10.381, 7.061, 0.614]], "W": [[6.004, 5.637, 8.329], [4.463, 8.797, 5.809], [10.516, 7.411, 9.176], [0.909, 5.98, 4.965], [8.488, 4.208, 5.973], [8.407, 7.113, 3.816]], "Zn": [[9.684, 1.553, 0.74], [1.944, 4.01, 7.635], [6.989, 0.402, 5.821], [0.08, 9.26, 6.236], [2.17, 0.644, 1.556], [6.627, 3.091, 0.395], [3.931, 6.135, 3.915], [9.105, 4.004, 2.364], [1.357, 3.17, 10.456], [7.009, 2.13, 3.598], [5.176, 0.142, 2.988], [9.405, 3.891, 9.396], [2.812, 0.582, 7.074], [3.117, 8.091, 1.529], [8.336, 6.427, 0.177], [4.009, 2.527, 8.725], [3.779, 2.772, 2.541], [5.754, 8.134, 2.51], [0.17, 8.913, 1.196], [1.445, 0.062, 9.365], [7.74, 9.463, 0.467], [1.933, 10.168, 4.017], [3.203, 7.74, 8.983]], "Zr": [[0.804, 5.61, 1.8], [3.692, 5.144, 0.401], [4.819, 10.558, 10.354], [4.868, 2.952, 5.688]]}}, "run_times": ["r²SCAN response to a field in our DFT code, 4 runs (97 to 103 atoms): 29 to 36 s each on one H100."]}